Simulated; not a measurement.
{"formula": "La3CoAl2O9", "space_group": "P-3m1", "property": "effective masses", "method": {"name": "r²SCAN+U without spin–orbit coupling or phonons, as the bare bands' conductivity masses, averaged over each edge's carriers at 300 K", "program": "The DFT code and BoltzTraP2 26.3.1"}, "notes": ["A carrier's mass is the harmonic mean over directions.", "The distance to the next band is the least at one k-point, among the states within 0.1 eV of the edge.", "Coordinates of k are in the reciprocal axes of the conventional cell.", "The remaining notes are on the crystal's structure and ground state.", "In a compound of low-spin Fe, Co or Ni without moments, the gap in r²SCAN+U can be too wide as well as too narrow."], "caution": "Some of these results are doubtful; see the notes after them.", "values": {"electron_mass_mₑ": 2.0, "electron_masses_by_direction_mₑ": {"in the ab plane": 1.7, "along c": 3.1}, "electron_density_of_states_mass_mₑ": 4.0, "effective_density_of_conduction_states_at_300_K_per_cm3": 2e+20, "conduction_bottom_at": "L", "distance_to_the_next_conduction_band_eV": 0.35, "hole_mass_mₑ": 5.0, "hole_masses_by_direction_mₑ": {"in the ab plane": 5.4, "along c": 4.5}, "hole_density_of_states_mass_mₑ": 17, "effective_density_of_valence_states_at_300_K_per_cm3": 1.7e+21, "valence_top_at": "near k = (0.17, 0.21, 0.48)", "distance_to_the_next_valence_band_eV": 0.0}, "structure": {"cell": {"a": 5.355, "c": 6.561}, "sites": [["La", "1a", 0, 0, 0], ["La", "2d", "1/3", "2/3", 0.3386], ["Co", "1b", 0, 0, 0.5], ["Al", "2d", "1/3", "2/3", 0.8378], ["O", "3e", 0.5, 0, 0], ["O", "6i", 0.1676, 0.8324, 0.6678]], "relaxed_in": "r²SCAN+U (U = 2.3 eV on Co)", "starting_structure": "a calculated one from the Alexandria database"}, "ground_state": {"method": "r²SCAN+U", "program": "dft", "energy_above_hull_meV_per_atom": 3, "magnetic_order": "none"}, "notes_on_the_results": {"on_the_method": {"known_error": "We have no test on bands as narrow as its holes', whose masses depend strongly on the functional and the U, and whose real carriers often hop as small polarons."}}, "run_times": {"this_property": ["r²SCAN+U single point with band energies, 5 runs (15 atoms, 288 k-points): from 7 s (bands at 55 k-points) to 22 s (bands at 277 k-points) on 16 vCPUs, summing to 77 s.", "r²SCAN+U single point with band energies (15 atoms, 288 k-points, bands at 1 k-point): 13 s on 4 vCPUs (AMD EPYC).", "BoltzTraP2, band interpolation and Boltzmann transport (15 atoms, 10 bands, 499 irreducible k-points): 13 s on 4 vCPUs (AMD EPYC).", "Together these used 22 vCPU-minutes."]}}